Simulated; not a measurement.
{"formula": "Au3NbTe4", "space_group": "P-43m", "property": "Pockels effect", "method": {"name": "r²SCAN perturbation theory for χ⁽²⁾, the Raman tensors and the Born charges, and r²SCAN+rVV10 finite displacements for the vibrations at Γ, in a clamped cell at 0 K and at low optical frequency", "program": "The DFT code, with our own scripts for combining those by Veithen, Gonze and Ghosez's formula", "known_error": "In our tests on three crystals whose gaps in r²SCAN are under 1.5 eV, CdSe's r was 0.9 times the measured one, GaAs's 1.4 times, and CuCl's had the wrong sign."}, "notes": ["r is in Voigt's notation, with x, y and z along a, b and c. Symmetry gives the entries that aren't listed, and all change sign in the inverted crystal.", "Each largest value is over all polarisations of the light and directions of the field. The field's sense, which isn't given, is the one that makes r positive, and its parts' signs follow that.", "A field E changes the refractive index n by −n³rE/2.", "A direction in square brackets is a lattice vector's.", "The values leave out spin–orbit coupling.", "The remaining notes are on the crystal's structure and ground state.", "Without spin–orbit coupling, a narrow gap in r²SCAN+rVV10 of a compound of Sb, Te, Hg or Tl can be too wide as well as too narrow."], "structure": {"cell": {"a": 6.209}, "sites": [["Au", "3c", 0, 0.5, 0.5], ["Nb", "1b", 0.5, 0.5, 0.5], ["Te", "4e", 0.2462, 0.2462, 0.2462]], "relaxed_in": "r²SCAN+rVV10", "starting_structure": "a calculated one from the Alexandria database"}, "values": {"largest_r_pm_per_V": 1.46, "largest_n3r_pm_per_V": 47.5, "largest_n3r_over_the_permittivity_along_the_field_pm_per_V": 4.27, "of_the_largest_r": {"light_polarised": "along [111]", "field": "along [111]", "electrons_part_pm_per_V": 0.63, "ions_part_pm_per_V": 0.83, "clamped_permittivity_along_the_field": 11.1, "vibrations_that_give_most": [{"frequency_cm-1": 103, "part_pm_per_V": 0.59, "kinetic_energy": "50% on Au, 29% on Te and 21% on Nb"}, {"frequency_cm-1": 66, "part_pm_per_V": 0.29, "kinetic_energy": "68% on Au and 30% on Te"}]}, "r_pm_per_V": {"r41": -1.26}, "electrons_parts_pm_per_V": {"r41": -0.55}, "ions_parts_pm_per_V": {"r41": -0.72}, "refractive_index": 3.193}, "ground_state": {"method": "r²SCAN+rVV10", "program": "dft", "energy_above_hull_meV_per_atom": 1, "magnetic_order": "none"}, "notes_on_the_results": {"notes": ["The electrons' response keeps r²SCAN's own gap, which is about 1.2 eV on its k-mesh, though a mesh can miss the band edges. The cell is clamped, as above its acoustic resonances, so the part that a piezoelectric strain adds is left out.", "The product n³r is largest for about the same light and field as r.", "The ratio of n³r to the clamped permittivity along the field is largest for about the same light and field as r."]}, "run_times": {"this_property": ["r²SCAN DFPT Raman tensors and χ⁽²⁾ with their ground state (8 atoms, 4×4×4 k-mesh, 6×6×6 k-mesh for the density and further k-points of its own for the field's response): 79 s on 16 vCPUs (Intel Xeon).", "r²SCAN+rVV10 finite-difference Γ-point phonons with their ground state (8 atoms, 5×5×5 k-mesh): 28 s on 16 vCPUs (AMD EPYC).", "r²SCAN DFPT permittivity and Born charges with their ground state (8 atoms, 5×5×5 k-mesh, further k-points of its own for the field's response): 20 s on 16 vCPUs (AMD EPYC).", "Together these used 34 vCPU-minutes."]}}